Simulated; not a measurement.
{"formula": "C4H3CuI2N2", "space_group": "P2_1/c", "property": "one free layer's structure and bands, and the energy to peel it off the crystal", "method": {"name": "r²SCAN+rVV10, with HSE06 for the gap that is marked so", "program": "dft", "known_error": "In our tests its exfoliation energies lay within the wide scatter of measurements for three crystals and 35% under the one measurement for a fourth, the gaps of 11 monolayers were on average a fifth narrower than tunnelling spectra give on a substrate (which itself narrows them), and the ionisation energies of three dichalcogenides were within 0.15 eV of the usual values on a substrate, so that with the narrow gaps their affinities came out 0.4 to 0.6 eV too large, while wide-gap BN's ionisation energy was 1.5 eV too small. Those tests were all without HSE06."}, "notes": ["Here k is in the reciprocal vectors of the layer's cell.", "The layer's other figures leave out spin–orbit coupling.", "The shortest contact between the crystal's layers is H–I.", "The layer was relaxed with about 14 Å of vacuum between its images, keeping its symmetry, and wasn't tested for distortions or unstable vibrations. Its cell is converged to about 0.3% by its stress, with any steps made between relaxations in fixed cells.", "The space group and the ground state are the bulk crystal's, as are the sizes of the errors in the later notes, though their warnings about the method hold for the layer too.", "The remaining notes are on the crystal's structure and ground state.", "r²SCAN binds monovalent Cu in halides too weakly against divalent Cu and the metal, by 0.3 to 0.5 eV for each Cu atom in our tests against measurement. So it makes the real CuCl, CuBr and CuI unstable, and halides with less Cu too stable.", "r²SCAN+rVV10 puts Cu's and Ag's filled d levels too high, so such a compound's gap is typically 0.6 to 1.1 eV too narrow, and can close."], "caution": "Some of these results are doubtful; see the notes after them.", "structure": {"free_layer": {"layer_group_in_its_standard_setting": "p11a", "cell": {"a": 4.196, "b": 12.819, "gamma": 94.45}, "columns": ["element", "x", "y", "height_Å"], "atoms": [["Cu", 0.9962, 0.3248, -1.059], ["Cu", 0.9962, 0.8248, 1.059], ["C", 0.8521, 0.1021, -1.174], ["C", 0.1441, 0.5469, -1.062], ["C", 0.8799, 0.9983, -0.842], ["C", 0.1196, 0.6503, -0.741], ["C", 0.1196, 0.1503, 0.741], ["C", 0.8799, 0.4983, 0.842], ["C", 0.1441, 0.0469, 1.062], ["C", 0.8521, 0.6021, 1.174], ["N", 0.9725, 0.1798, -0.38], ["N", 0.0221, 0.4678, -0.274], ["N", 0.0221, 0.9678, 0.274], ["N", 0.9725, 0.6798, 0.38], ["H", 0.7339, 0.1246, -2.082], ["H", 0.2619, 0.5238, -1.968], ["H", 0.2191, 0.7121, -1.387], ["H", 0.2191, 0.2121, 1.387], ["H", 0.2619, 0.0238, 1.968], ["H", 0.7339, 0.6246, 2.082], ["I", 0.4985, 0.3278, -2.667], ["I", 0.6897, 0.8844, -2.178], ["I", 0.6897, 0.3844, 2.178], ["I", 0.4985, 0.8278, 2.667]], "relaxed_in": "r²SCAN+rVV10"}, "bulk_crystal": {"cell": {"a": 4.171, "b": 13.931, "c": 12.872, "beta": 93.82}, "sites": [["Cu", "4e", 0.0021, 0.1789, 0.1753], ["C", "4e", 0.1093, 0.6939, 0.6503], ["C", "4e", 0.1266, 0.6696, 0.547], ["C", "4e", 0.1131, 0.189, 0.5014], ["C", "4e", 0.134, 0.1647, 0.3976], ["N", "4e", 0.0157, 0.7279, 0.4689], ["N", "4e", 0.0224, 0.223, 0.3204], ["H", "4e", 0.2002, 0.6454, 0.711], ["H", "4e", 0.2304, 0.6019, 0.5251], ["H", "4e", 0.2406, 0.0974, 0.3753], ["I", "4e", 0.2793, 0.0922, 0.6182], ["I", "4e", 0.4991, 0.5575, 0.3287]], "relaxed_in": "r²SCAN+rVV10", "starting_structure": "a measured one from the Crystallography Open Database"}}, "values": {"exfoliation_energy_meV_per_Å2": 23.6, "exfoliation_energy_meV_per_atom": 53, "layer_band_gap_eV": 0.81, "layer_gap_is_direct": false, "layer_least_direct_gap_eV": 0.98, "layer_valence_top_at": "Γ", "layer_conduction_bottom_at": "k = (0.5, 0)", "layer_band_gap_hse06_eV": 1.48, "layer_band_gap_with_spin_orbit_eV": 0.75, "layer_ionisation_energy_eV": 4.95, "layer_electron_affinity_eV": 4.14, "layer_magnetic_order": "none", "layer_thickness_between_outermost_nuclei_Å": 5.33, "layer_strain_when_freed_percent": {"least": -0.7, "greatest": 0.8}, "layer_spacing_in_the_crystal_Å": 6.97, "shortest_contact_between_layers_Å": 3.08}, "ground_state": {"method": "r²SCAN+rVV10", "program": "dft", "energy_above_hull_meV_per_atom": 284, "magnetic_order": "none"}, "notes_on_the_results": {"notes": ["Where the edges lie is less sure than the gap, since other valleys may come close.", "In HSE06, by the DFT code, at the same positions and without spin–orbit coupling, the layer's gap is 1.48 eV, indirect by 0.14 eV. The crystal's gap in HSE06 is 1.88 eV.", "In the DFT code's r²SCAN+rVV10, the layer's gap is 0.75 eV with spin–orbit coupling and 0.81 eV without."]}, "run_times": {"this_property": ["r²SCAN+rVV10 single point, 16 runs: from 17 s (24 atoms, 24 k-points, cell with vacuum) to 67 s (48 atoms, 72 k-points) on 16 vCPUs (Intel Xeon), summing to 12 min.", "r²SCAN+rVV10 single point (24 atoms, 12 k-points, cell with vacuum): 33 s on 4 vCPUs (Intel Xeon).", "r²SCAN+rVV10 relaxation in a fixed cell, 9 runs: from 24 s (24 atoms, 24 k-points, cell with vacuum, 5 steps) to 3.1 min (48 atoms, 72 k-points, 8 steps) on 16 vCPUs (Intel Xeon), summing to 13 min.", "r²SCAN+rVV10 single point with band energies, 4 runs (24 atoms, 24 k-points, cell with vacuum): from 30 s to 66 s (both of those: bands at 20 k-points) on 16 vCPUs (Intel Xeon), summing to 3.5 min.", "HSE06 single point with band energies, 2 runs: 20 s (24 atoms, 6 k-points, bands at 2 k-points, cell with vacuum) and 32 s (48 atoms, 12 k-points, bands at 3 k-points) on 32 vCPUs (AMD EPYC).", "r²SCAN+rVV10+SOC single point with band energies (24 atoms, 12 k-points, bands at 14 k-points, cell with vacuum): 56 s on 16 vCPUs (Intel Xeon).", "Together these used 8.1 vCPU-hours."]}}